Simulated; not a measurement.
{"formula": "SrBiSbO6", "space_group": "P-31c", "property": "relaxed structure and formation energy", "method": {"name": "r²SCAN", "program": "dft", "known_error": "On oxides and halides in our tests, it missed measured formation enthalpies by 0.07 eV per atom and volumes by 1% on average. Its competing phases and elements may have used any of our builds. Put on one zero, their energies agreed within 0.13 meV per atom in nine of ten, but about one magnetic run in fifty ended in another state."}, "notes": ["A learned potential took the relaxation's first steps, and DFT finished it. No distortion of lower symmetry was looked for, except any that an order of spins or orbitals brings, so the crystal may be unstable against one.", "The values with spin–orbit coupling rest on a further run, with no atom moved. All the others leave it out. In our tests on four compounds of Pb, formation energies lay 0.12 eV per atom below measured enthalpies on average without the coupling, and 0.03 below with it.", "The hull is built from a list of measured and predicted phases of these elements, in the same method. Most of those were relaxed by a learned potential and then loosely by DFT, which in a few left the potential's cell as it was.", "Without spin–orbit coupling, which lowers free atoms of Tl, Pb, Bi and Po, the cohesive energy is too high.", "Our list of phases has no other structure of this formula, so none was compared.", "The gap in r²SCAN is typically 20 to 30% too narrow, by our tests."], "structure": {"cell": {"a": 5.435, "c": 10.744}, "sites": [["Sr", "2b", 0, 0, 0], ["Bi", "2c", "1/3", "2/3", 0.25], ["Sb", "2d", "2/3", "1/3", 0.25], ["O", "12i", 0.0151, 0.3814, 0.6445]], "relaxed_in": "r²SCAN", "before_relaxation": {"source": "a calculated one from the Alexandria database", "space_group": "P-31c", "cell": {"a": 5.511, "c": 10.864}, "sites": [["Sr", "2b", 0, 0, 0], ["Bi", "2c", "1/3", "2/3", 0.25], ["Sb", "2d", "2/3", "1/3", 0.25], ["O", "12i", 0.0167, 0.382, 0.6436]]}}, "values": {"formation_energy_eV_per_atom": -1.783, "energy_above_hull_meV_per_atom": 14, "cohesive_energy_eV_per_atom": 4.41, "band_gap_eV": 2.3, "gap_is_direct": false, "least_direct_gap_eV": 2.43, "density_g_per_cm3": 6.21, "volume_Å3_per_atom": 15.27, "magnetic_order": "none", "formation_energy_with_spin_orbit_eV_per_atom": -1.728, "band_gap_with_spin_orbit_eV": 2.33, "least_direct_gap_with_spin_orbit_eV": 2.45, "dimensions_of_bonding": 3, "is_polar": false, "nearest_neighbours_Å": {"Sb–O": 2.0, "Bi–O": 2.11, "Sr–O": 2.56}, "neighbours": {"Sr": "6 O at 2.56 Å [SrO₆ octahedron, angles 87 to 93°]", "Bi": "6 O at 2.11 Å [BiO₆ octahedron, angles 78 to 96°]", "Sb": "6 O at 2.00 Å [SbO₆ octahedron, angles 83 to 96°]", "O": "1 Sb at 2.00 Å, 1 Bi at 2.11 Å (Sb–O–Bi 100°) and 1 Sr at 2.56 Å"}, "shortest_distances_of_other_pairs_Å": {"Bi–Sb": 3.14}, "lowest_mixture_of_other_formulas": [{"formula": "SrSb2O6", "space_group": "P-31m", "share_of_atoms": 0.5, "formation_energy_eV_per_atom": -2.081, "structure_is_from": "the Materials Project"}, {"formula": "Sr2Bi2O7", "space_group": "Imma", "share_of_atoms": 0.306, "formation_energy_eV_per_atom": -1.875, "structure_is_by_analogy": true}, {"formula": "BiO2", "space_group": "C2/c", "share_of_atoms": 0.167, "formation_energy_eV_per_atom": -1.1, "structure_is_from": "the Materials Project"}, {"formula": "O2", "space_group": "C2/m", "share_of_atoms": 0.028, "formation_energy_eV_per_atom": -0.028, "structure_is_from": "the Materials Project"}], "energy_above_that_mixture_meV_per_atom": 14}, "notes_on_the_results": {"notes": ["Through its 6 O, Sr shares corners with 6 Bi and 6 Sb. Through its 6 O, Bi shares edges with 3 Sb, and corners with 6 Sr. Through its 6 O, Sb shares edges with 3 Bi, and corners with 6 Sr.", "The formation energy is relative to fcc Sr (ferromagnetic in r²SCAN, unlike the real metal; the moments lower that metal by about 8 meV per Sr atom), rhombohedral Bi, rhombohedral Sb and O₂ molecules.", "No moments survive from a start with parallel spins.", "The band gap is indirect, from a point near k = (0.34, 0.32, 0.48) to Γ. The least direct gap lies at Γ. Here k is in the reciprocal axes of the conventional cell."]}, "run_times": {"relaxation_and_ground_state": ["The learned potential PET-MAD, first guess at the structure, which DFT may not use (18 atoms): 13 s on 4 vCPUs (AMD EPYC).", "r²SCAN single point, 3 runs (18 atoms): from 7 s (32 k-points) to 14 s (48 k-points, spin-polarised) on 4 vCPUs (AMD EPYC), summing to 34 s.", "r²SCAN relaxation (18 atoms, 48 k-points, 6 steps): 16 s on 4 vCPUs (AMD EPYC).", "r²SCAN single point with band energies, 3 runs (18 atoms, 48 k-points): from 10 s (bands at 15 k-points) to 17 s (bands at 36 k-points) on 4 vCPUs (AMD EPYC), summing to 40 s.", "r²SCAN+SOC single point with band energies (18 atoms, 32 k-points, bands at 10 k-points): 11 s on 16 vCPUs (AMD EPYC).", "Together these used 9.8 vCPU-minutes."]}}